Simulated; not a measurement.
{"formula": "Cr4OF11", "space_group": "P2", "property": "a calculation that gave no result", "of": {"calculation": "magnetocrystalline anisotropy", "settings": {"functional": "r2SCAN", "self-consistent": false}}, "method": {"name": "magnetocrystalline anisotropy, for the crystal as relaxed in r²SCAN+U (U = 1 eV on Cr)", "program": "dft"}, "notes": ["The remaining notes are on the crystal's structure and ground state.", "In our tests on five chlorides and bromides, the gap in r²SCAN with a U was up to 1.5 eV too narrow. We have tested no fluoride, whose gap may be several eV too narrow.", "r²SCAN+U can choose the wrong magnetic order, or give one to a crystal that really has none."], "caution": "The crystal's structure or ground state is in some doubt; see the notes after the results.", "structure": {"cell": {"a": 5.251, "b": 4.929, "c": 7.094, "beta": 95.22}, "sites": [["Cr", "2e", 0.0004, 0, 0.2375], ["Cr", "2e", 0.4992, 0.4951, 0.7498], ["O", "1a", 0, 0.126, 0], ["F", "1b", 0, 0.8792, 0.5], ["F", "1c", 0.5, 0.3557, 0], ["F", "1d", 0.5, 0.6328, 0.5], ["F", "2e", 0.1838, 0.6791, 0.1838], ["F", "2e", 0.1845, 0.3106, 0.6853], ["F", "2e", 0.315, 0.1803, 0.3164], ["F", "2e", 0.3152, 0.8107, 0.8175]], "relaxed_in": "r²SCAN+U (U = 1 eV on Cr)", "starting_structure": "a calculated one from the Alexandria database"}, "ground_state": {"method": "r²SCAN+U", "program": "dft", "energy_above_hull_meV_per_atom": 30, "magnetic_order": "ferromagnetic", "kind_of_order_is_decided_in_this_method": false}, "notes_on_the_results": {"notes": ["The anisotropy is not settled, since the spins' response to spin–orbit coupling comes out unstable. An unstable response may be the method's fault, or the calculated collinear order may be no minimum.", "The remaining notes are on the crystal's structure and ground state.", "The magnetic order is undecided, since the lowest states are too close to rank with confidence."]}, "run_times": {"this_calculation": ["r²SCAN single point with force-theorem magnetic anisotropy, stopped by an error, 3 runs (16 atoms, 80 k-points, spin-polarised): 42 to 79 s each on 16 vCPUs (AMD EPYC), summing to 3.0 min."]}}